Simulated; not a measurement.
{"formula": "ZnSnAsP", "space_group": "Cc", "property": "lattice thermal conductivity", "of": {"temperature_K": 300}, "method": {"name": "the phonons' Boltzmann equation with three-phonon, four-phonon and isotope scattering, and wave-like tunnelling between branches, on forces from r²SCAN", "program": "The DFT code, phono3py 4.13 and FourPhonon 1.3, with our own scripts for the force constants", "known_error": "In our test of r²SCAN near 300 K on 44 crystals that are bonded in three dimensions, it lay typically 13% above single crystals' measured values and 50% above polycrystals', and one in ten was off by a factor of 2."}, "notes": ["As and P are ordered here on sites with like surroundings, over which a real sample may mix them at random. The conductivity is the ordered model's. Scattering by disorder is left out, so the disordered alloy's may be several times lower, above all where it mixes unlike masses.", "The conductivity is a mean over directions, for the perfect lattice as it is at 0 K, whether or not that survives to this temperature.", "The force constants were fitted to the forces in 178 randomly displaced supercells, with Born charges found by perturbation theory with r²SCAN.", "The strongest bonds set the cubic forces' share, which says little of a loosely held atom.", "The carriers' medians are weighted by the heat that each mode carries, and that of the free path needn't be the product of the other two. These medians follow whichever modes still carry the heat, so more scattering can raise them.", "Branches are counted from the lowest at each wavevector.", "The phonons' mesh has 1,458 wavevectors, and a listed mode's share of the heat is that of all its equivalent wavevectors together. The modes nearest Γ also stand for the longer waves that the mesh misses, so their shares, and those of the lowest frequencies, depend on the mesh.", "The grains' walls are taken to scatter every phonon. The values by axis within one grain have the bulk crystal's tunnelling.", "Wavevectors q are in the reciprocal axes of the conventional cell. After ≡ comes the shortest equivalent one.", "The values leave out spin–orbit coupling."], "values": {"conductivity_W_per_m_K": 22, "conductivity_by_axis_W_per_m_K": {"a": 22, "b": 20, "c": 23}, "principal_conductivities_W_per_m_K": [20, 22, 24], "isotopically_pure_conductivity_W_per_m_K": 23, "conductivity_in_100_nm_grains_W_per_m_K": 6.4, "conductivity_by_axis_within_one_100_nm_grain_W_per_m_K": {"a": 6.4, "b": 6.1, "c": 6.7}, "frequency_below_which_heat_is_carried_in_100_nm_grains_cm-1": {"50%": 62, "90%": 122}, "percent_of_heat_by_the_lowest_three_branches_in_100_nm_grains": 59, "lattice_thermal_diffusivity_mm2_per_s": 14, "isochoric_heat_capacity_MJ_per_m3_K": 1.6, "heat_carriers": {"median_free_path_nm": 610, "median_speed_km_per_s": 2.6, "median_lifetime_ps": 240, "percent_of_heat_capacity_that_carries_half_the_heat": 0.55}, "frequency_below_which_heat_is_carried_cm-1": {"50%": 36, "90%": 86}, "percent_of_heat_by_frequency_cm-1": {"0 to 20": 10, "20 to 40": 49, "40 to 60": 21, "60 to 80": 8, "80 to 100": 5, "100 to 120": 3, "over 120": 3}, "percent_of_heat_by_branch": {"1": 34, "2": 26, "3": 26, "4": 1, "5": 2, "6": 2, "7 to 24": 9}, "modes_that_carry_the_most_heat": [{"branch": 3, "at": "q = (1/9, 1/9, 0)", "equivalent_wavevectors": 4, "frequency_cm-1": 34, "speed_km_per_s": 4.7, "lifetime_ps": 420, "percent_of_heat": 3.9}, {"branch": 3, "at": "q = (1/9, 1/9, −1/9)", "equivalent_wavevectors": 4, "frequency_cm-1": 34, "speed_km_per_s": 4.7, "lifetime_ps": 340, "percent_of_heat": 3.2}, {"branch": 3, "at": "q = (0, 0, 1/9)", "equivalent_wavevectors": 2, "frequency_cm-1": 29, "speed_km_per_s": 4.5, "lifetime_ps": 470, "percent_of_heat": 2.5}, {"branch": 3, "at": "q = (1/9, 0, −1/9)", "equivalent_wavevectors": 2, "frequency_cm-1": 29, "speed_km_per_s": 5.2, "lifetime_ps": 340, "percent_of_heat": 2.4}, {"branch": 3, "at": "q = (0, 1/9, 0)", "equivalent_wavevectors": 2, "frequency_cm-1": 23, "speed_km_per_s": 4.9, "lifetime_ps": 400, "percent_of_heat": 2.0}, {"branch": 3, "at": "q = (1/9, 0, 0)", "equivalent_wavevectors": 2, "frequency_cm-1": 29, "speed_km_per_s": 5.1, "lifetime_ps": 250, "percent_of_heat": 1.7}, {"branch": 3, "at": "q = (0, 1/9, 1/9)", "equivalent_wavevectors": 4, "frequency_cm-1": 40, "speed_km_per_s": 4.9, "lifetime_ps": 160, "percent_of_heat": 1.6}, {"branch": 1, "at": "q = (1/9, 1/9, 0)", "equivalent_wavevectors": 4, "frequency_cm-1": 18, "speed_km_per_s": 2.8, "lifetime_ps": 420, "percent_of_heat": 1.5}], "heat_capacity_weighted_anharmonic_linewidth_percent_of_frequency": 0.84, "cubic_forces_at_classical_thermal_displacements_percent_of_harmonic": 17, "four_phonon_percent_of_heat_carrying_phonons_scattering": 9, "tunnelling_percent_of_conductivity": 0}, "measured": ["Measured on ZnSnPAs (alloy, I-42d): thermal conductivity 2.3 W/(m K) (300 K, flash thermal diffusivity)."], "structure": {"cell": {"a": 8.142, "b": 8.142, "c": 7.057, "beta": 125.21}, "sites": [["Zn", "4a", 0, 0.1351, 0], ["Sn", "4a", 0.0123, 0.3784, 0.5003], ["As", "4a", 0.1202, 0.1117, 0.7502], ["P", "4a", 0.1429, 0.3656, 0.2503]], "relaxed_in": "r²SCAN", "starting_structure": "a calculated one from the Open Quantum Materials Database"}, "ground_state": {"method": "r²SCAN", "program": "dft", "energy_above_hull_meV_per_atom": 2, "magnetic_order": "none"}, "notes_on_the_results": {"notes": ["The direction of the lowest principal value lies along b.", "The conductivity would be 11% higher without four-phonon scattering, and unchanged in the relaxation-time approximation.", "Our own correction for the longest sound waves, which phono3py's mesh samples poorly, gives 14% of the conductivity.", "By the fitted force constants, the lowest optical mode at Γ is 74 cm⁻¹, moving the atoms mostly along b, with 38% of its kinetic energy on Sn, 32% on Zn and 26% on As; and the lowest mode of the waves that double the cell, at the zone-boundary point q = (1, 0, 0) ≡ (0, 1, 0), is 56 cm⁻¹, with 51% of its kinetic energy on Sn, 32% on As and 12% on Zn.", "A separate calculation of its harmonic spectrum, by frozen waves, found no imaginary mode at its own wavevectors.", "The remaining notes are on the crystal's structure and ground state.", "At its size, the gap in r²SCAN is typically 20 to 40% too narrow, by our tests, and can be under half the real one."]}, "run_times": {"this_property": ["Drawing of randomly displaced supercells: 2 s on 4 vCPUs (AMD EPYC).", "r²SCAN single point, 98 runs: from 7 s (32 atoms, 12 k-points) to 21 s (40 atoms, 12 k-points) on 16 vCPUs (AMD EPYC), summing to 20 min.", "r²SCAN single point, 84 runs: from 17 s (24 atoms, 9 k-points) to 35 s (40 atoms, 6 k-points) on 4 vCPUs (AMD EPYC), summing to 35 min.", "r²SCAN DFPT permittivity and Born charges with their ground state (8 atoms, 200 k-points, further k-points of its own for the field's response): 3.0 min on 16 vCPUs (AMD EPYC).", "phono3py and FourPhonon, phonon Boltzmann transport with three-phonon scattering and randomly sampled four-phonon processes, after a fit of force constants to given forces (8 atoms, 1,458 three-phonon q-points): 4.7 min on 16 vCPUs (Intel Xeon).", "Together these used 9.6 vCPU-hours."]}}